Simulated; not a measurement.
{"formula": "Ba3As2", "space_group": "P-3m1", "property": "orbital make-up of the electronic states", "method": {"name": "r²SCAN+rVV10, with Löwdin's projections of the states", "program": "our DFT code", "known_error": "In our tests on 61 crystals, our DFT code and VASP agreed within 0.05 eV on a centre and 1 point on a share nine times in ten, but another choice of orbitals often changes a share by 10 to 60% of itself, and typically moves a centre by 0.1 eV, or by 0.3 for an early metal's d and 0.7 for a metal's p."}, "notes": ["Our DFT code projects the states on free atoms' orbitals, made orthogonal by Löwdin's method, and our own script averages over energy, so counts and shares are approximate.", "A shell's centre is the mean energy of the middle 80% of its filled states, over all its element's atoms, and its marks are the means around their 10% and 90% points. Its count includes its share of the bonds, so a formally empty shell has one too.", "Energies are from the valence-band top, and states are counted down to −17 eV. A shell may have gaps between its marks, so its centre is a mean and needn't be a level. Weight in a distant band can pull a mark far out, and the centre too.", "The shares of the highest filled and the lowest empty state are means over any states that are degenerate with them. Those within 0.3 eV can differ, since a flatter band nearby can outweigh that state.", "The rest of the states lies in shells that aren't named, such as most elements' outer s, or in no orbital, as between the atoms. Most metals' empty p shells aren't projected on, so their neighbours' counts and shares take in part of that weight.", "The empty d shell of Ba is projected on for the shares, and not for the counts.", "The d shell of Ba is wide enough to take in part of the neighbours' states, so its weight in the filled states can be too high.", "These states are calculated without spin–orbit coupling, which would split Ba 5p."], "caution": "The crystal's structure or ground state is in some doubt; see the notes after the results.", "structure": {"cell": {"a": 5.563, "c": 6.985}, "sites": [["Ba", "1a", 0, 0, 0], ["Ba", "2d", "1/3", "2/3", 0.3026], ["As", "2d", "1/3", "2/3", 0.7849]], "relaxed_in": "r²SCAN+rVV10", "starting_structure": "a calculated one from the Alexandria database"}, "values": {"filled_shells": {"Ba 5p": {"electrons_per_atom": 6.0, "centre_eV": -13.52, "lower_mark_eV": -14.1, "upper_mark_eV": -13.0}, "As 4s": {"electrons_per_atom": 1.8, "centre_eV": -9.06, "lower_mark_eV": -9.9, "upper_mark_eV": -8.9}, "As 4p": {"electrons_per_atom": 5.0, "centre_eV": -1.13, "lower_mark_eV": -1.9, "upper_mark_eV": -0.5}}, "shares_within_0.3_eV_of_the_valence_band_top_percent": {"As 4p": 78, "Ba 5d": 16, "As 4s": 1, "the rest": 5}, "shares_within_0.3_eV_of_the_conduction_band_bottom_percent": {"Ba 5d": 90, "As 4p": 6, "the rest": 4}, "shares_of_the_highest_filled_state_percent": {"As 4p": 87, "Ba 5d": 7, "As 4s": 2, "the rest": 4}, "shares_of_the_lowest_empty_state_percent": {"Ba 5d": 96, "As 4p": 1, "the rest": 4}}, "ground_state": {"method": "r²SCAN+rVV10", "program": "our DFT code", "energy_above_hull_meV_per_atom": 25, "magnetic_order": "none"}, "notes_on_the_results": {"notes": ["The highest energy at which Ba 5p holds most of the states is −13.04 eV, and the next band begins 3.45 eV above that.", "The remaining notes are on the crystal's structure and ground state.", "The crystal lies 25 meV per atom above another structure of this formula, one built by analogy with a form of Ba₃P₂, in space group I-42d.", "In r²SCAN+rVV10, a gap as narrow as this crystal's is often half the real one, or less."]}, "run_times": {"this_property": ["Our DFT code, r²SCAN+rVV10 single point with density of states, 2 runs (5 atoms, 180 k-points, 1,152-point k-mesh for the density of states): 8 to 10 s each on 16 vCPUs (AMD EPYC).", "Of these, the runs added for the analysis of the shells (methods run: r²SCAN+rVV10) used 2.1 vCPU-minutes.", "Of these, the runs added for the analysis of the band edges (methods run: r²SCAN+rVV10) used 2.7 vCPU-minutes.", "A calculation may also rest on runs that weren't added for it."]}}